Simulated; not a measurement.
{"formula": "ZrPdPtIn", "space_group": "F-43m", "property": "relaxed structure and formation energy", "method": {"name": "r²SCAN", "program": "our DFT code", "known_error": "On alloys and other crystals with few anions or none in our tests, it missed measured formation enthalpies by 0.05 eV per atom and volumes by 1.5% on average. Its competing phases and elements may have used any of our builds. Put on one zero, their energies agreed within 0.13 meV per atom in nine of ten, but about one magnetic run in fifty ended in another state."}, "notes": ["A learned potential took the relaxation's first steps, and DFT finished it. No distortion of lower symmetry was looked for, except any that an order of spins or orbitals brings, so the crystal may be unstable against one.", "The values with spin–orbit coupling rest on a further run, with no atom moved. All the others leave it out. In our tests on six compounds, our DFT code and VASP differed by 0.01 eV per atom on average in the coupling's effect on the formation energy.", "The hull is built from a list of measured and predicted phases of these elements, in the same method. Most of those were relaxed by a learned potential and then loosely by DFT, which in a few left the potential's cell as it was.", "In our tests the cohesive energies of 22 transition metals missed by 0.4 eV per atom on average, and a compound carries its elements' errors in proportion.", "The states at the Fermi level are averaged over about 0.1 eV.", "Our list of phases has no other structure of this formula, so none was compared."], "structure": {"cell": {"a": 6.593}, "sites": [["Zr", "4a", 0, 0, 0], ["Pd", "4c", 0.25, 0.25, 0.25], ["Pt", "4d", 0.75, 0.75, 0.75], ["In", "4b", 0.5, 0.5, 0.5]], "relaxed_in": "r²SCAN", "before_relaxation": {"source": "a calculated one from the Alexandria database", "space_group": "F-43m", "cell": {"a": 6.64}, "sites": [["Zr", "4a", 0, 0, 0], ["Pd", "4c", 0.25, 0.25, 0.25], ["Pt", "4d", 0.75, 0.75, 0.75], ["In", "4b", 0.5, 0.5, 0.5]]}}, "values": {"formation_energy_eV_per_atom": -0.864, "energy_above_hull_meV_per_atom": 30, "cohesive_energy_eV_per_atom": 5.33, "band_gap_eV": 0.0, "states_at_fermi_level_per_eV_per_atom": 0.58, "unenhanced_sommerfeld_coefficient_mJ_per_K2_per_mol_of_atoms": 1.37, "density_g_per_cm3": 11.77, "volume_Å3_per_atom": 17.91, "magnetic_order": "none", "formation_energy_with_spin_orbit_eV_per_atom": -0.852, "band_gap_with_spin_orbit_eV": 0.0, "states_at_fermi_level_with_spin_orbit_per_eV_per_atom": 0.58, "dimensions_of_bonding": 3, "is_polar": false, "nearest_neighbours_Å": {"Pt–In": 2.85, "Zr–Pd": 2.85}, "neighbours": {"Zr": "4 Pd at 2.85 Å, 4 Pt at 2.85 Å and 6 In at 3.30 Å", "Pd": "4 Zr at 2.85 Å, 4 In at 2.85 Å and 6 Pt at 3.30 Å", "Pt": "4 In at 2.85 Å, 4 Zr at 2.85 Å and 6 Pd at 3.30 Å", "In": "4 Pt at 2.85 Å, 4 Pd at 2.85 Å and 6 Zr at 3.30 Å"}, "lowest_mixture_of_other_formulas": [{"formula": "Zr2Pt2In", "space_group": "P4_2/mnm", "share_of_atoms": 0.446, "formation_energy_eV_per_atom": -1.063, "structure_is_from": "our own calculations"}, {"formula": "ZrPd2Pt", "space_group": "Cmcm", "share_of_atoms": 0.286, "formation_energy_eV_per_atom": -0.946, "structure_is_from": "OQMD"}, {"formula": "Pd2In3", "space_group": "P-3m1", "share_of_atoms": 0.268, "formation_energy_eV_per_atom": -0.556, "structure_is_from": "the Materials Project"}], "energy_above_that_mixture_meV_per_atom": 30}, "notes_on_the_results": {"notes": ["The formation energy is relative to ω-Zr (lower in r²SCAN than its usual form), fcc Pd (ferromagnetic in r²SCAN, unlike the real metal; the moments lower that metal by about 10 meV per Pd atom), fcc Pt and tetragonal In.", "No lower state came from starting with parallel or opposed spins."]}, "run_times": {"relaxation_and_ground_state": ["Our DFT code, r²SCAN single point, 8 runs: from 4 s (4 atoms, 432 k-points, light settings) to 18 s (8 atoms, 256 k-points, spin-polarised, light settings) on 4 vCPUs (AMD EPYC), summing to 69 s.", "Our DFT code, r²SCAN relaxation, 2 runs (4 atoms): 5 s (8×8×8 k-mesh, 3 steps) and 14 s (14×14×14 k-mesh, 4 steps) on 4 vCPUs (AMD EPYC).", "Our DFT code, r²SCAN single point with band energies (4 atoms, 9×9×9 k-mesh, bands at 108 k-points): 9 s on 4 vCPUs (AMD EPYC).", "Our DFT code, r²SCAN single point with density of states (4 atoms, 2,000 k-points): 9 s on 4 vCPUs (AMD EPYC).", "Our DFT code, r²SCAN+SOC single point with density of states (4 atoms, 2,000 k-points): 16 s on 16 vCPUs (AMD EPYC).", "Together these used 11 vCPU-minutes."]}}